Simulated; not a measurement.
{"formula": "Ac6WO12", "space_group": "R-3", "property": "Bader charges", "method": {"name": "r²SCAN, with Bader's analysis of the density", "program": "our DFT code", "known_error": "In our tests on over 100 crystals, our DFT code's and VASP's mean charges of an element differed by 0.01 e in the median, and by about 0.3 e at most, in perchlorates, where our DFT code's match a calculation with all the electrons."}, "notes": ["Sites are numbered by element in the order of the structure's list, and are given only where an element's atoms differ by 0.05 e or more.", "A Bader charge is not an oxidation state: in a salt it's usually smaller, and in an alloy it also counts how the atoms share the space.", "Our own script averages the atoms' charges, and gives any maximum of the density on a bond between two like atoms of a non-metal or metalloid to those atoms.", "The values leave out spin–orbit coupling.", "The remaining notes are on the crystal's structure and ground state.", "In a wide-gap oxide of Ti, V, Nb, Ta, Mo or W, the gap in r²SCAN is typically 0 to 15% below the measured edge of absorption, by our tests.", "With spin–orbit coupling a gap in r²SCAN is usually too narrow, so it needn't be nearer the real one than the gap without."], "values": {"mean_charges_e": {"Ac": 2.26, "W": 3.13, "O": -1.39}, "charges_of_unlike_sites_e": {"O1": -1.32, "O2": -1.46}, "mean_basin_volumes_Å3": {"Ac": 22.4, "W": 9.0, "O": 15.9}}, "structure": {"cell": {"a": 10.644, "c": 10.241}, "sites": [["Ac", "18f", 0.0494, 0.2557, 0.651], ["W", "3a", 0, 0, 0], ["O", "18f", 0.0391, 0.1699, 0.8961], ["O", "18f", 0.0401, 0.2287, 0.4061]], "relaxed_in": "r²SCAN", "starting_structure": "a calculated one from the Alexandria database"}, "ground_state": {"method": "r²SCAN", "program": "our DFT code", "energy_above_hull_meV_per_atom": 11, "magnetic_order": "none"}, "run_times": {"this_property": ["Our DFT code, r²SCAN single point with Bader charges (19 atoms, 128 k-points): 27 s on 16 vCPUs (Intel Xeon)."]}}